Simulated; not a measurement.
{"formula": "K2TiI2Br4", "space_group": "C2/m", "property": "orbital make-up of the electronic states", "method": {"name": "r²SCAN+rVV10, with Löwdin's projections of the states", "program": "our DFT code", "known_error": "In our tests on 61 crystals, our DFT code and VASP agreed within 0.05 eV on a centre and 1 point on a share nine times in ten, but another choice of orbitals often changes a share by 10 to 60% of itself, and typically moves a centre by 0.1 eV, or by 0.3 for an early metal's d and 0.7 for a metal's p."}, "notes": ["Our DFT code projects the states on free atoms' orbitals, made orthogonal by Löwdin's method, and our own script averages over energy, so counts and shares are approximate.", "A shell's centre is the mean energy of the middle 80% of its filled states, over all its element's atoms, and its marks are the means around their 10% and 90% points. Its count includes its share of the bonds, so a formally empty shell has one too.", "Energies are from the valence-band top, and states are counted down to −17 eV. A shell may have gaps between its marks, so its centre is a mean and needn't be a level. Weight in a distant band can pull a mark far out, and the centre too.", "The shares of the highest filled and the lowest empty state are means over any states that are degenerate with them. Those within 0.3 eV can differ, since a flatter band nearby can outweigh that state.", "The rest of the states lies in shells that aren't named, such as most elements' outer s, or in no orbital, as between the atoms. Most metals' empty p shells aren't projected on, so their neighbours' counts and shares take in part of that weight.", "These states are calculated without spin–orbit coupling, which would split Br 4p and I 5p.", "The remaining notes are on the crystal's structure and ground state.", "The gap of a halide in r²SCAN+rVV10 is typically 25 to 35% too narrow, by our tests.", "With spin–orbit coupling a gap in r²SCAN+rVV10 is usually too narrow, so it needn't be nearer the real one than the gap without."], "values": {"filled_shells": {"K 3p": {"electrons_per_atom": 6.0, "centre_eV": -12.61, "lower_mark_eV": -12.7, "upper_mark_eV": -12.6}, "Ti 3d": {"electrons_per_atom": 2.5, "centre_eV": -2.48, "lower_mark_eV": null, "upper_mark_eV": -1.4}, "I 5p": {"electrons_per_atom": 5.4, "centre_eV": -1.09, "lower_mark_eV": -2.7, "upper_mark_eV": -0.2}, "Br 4p": {"electrons_per_atom": 5.4, "centre_eV": -1.91, "lower_mark_eV": -3.2, "upper_mark_eV": -0.5}}, "shares_within_0.3_eV_of_the_valence_band_top_percent": {"I 5p": 63, "Br 4p": 35, "Ti 3d": 1, "the rest": 1}, "shares_within_0.3_eV_of_the_conduction_band_bottom_percent": {"Ti 3d": 82, "Br 4p": 11, "I 5p": 4, "the rest": 2}, "shares_of_the_highest_filled_state_percent": {"I 5p": 58, "Br 4p": 41, "the rest": 1}, "shares_of_the_lowest_empty_state_percent": {"Ti 3d": 87, "Br 4p": 8, "I 5p": 2, "the rest": 4}}, "structure": {"cell": {"a": 13.153, "b": 7.341, "c": 7.46, "beta": 123.86}, "sites": [["K", "4i", 0.25, 0, 0.7884], ["Ti", "2a", 0, 0, 0], ["I", "4i", 0.2496, 0, 0.3166], ["Br", "8j", 0.0311, 0.2403, 0.7967]], "relaxed_in": "r²SCAN+rVV10", "starting_structure": "a calculated one from the Alexandria database"}, "ground_state": {"method": "r²SCAN+rVV10", "program": "our DFT code", "energy_above_hull_meV_per_atom": 6, "magnetic_order": "none"}, "notes_on_the_results": {"notes": ["Part of Ti 3d lies far down, among the s bands, which pull its lower mark down to −5.8 eV, so that isn't given as a value.", "The highest energy at which K 3p holds most of the states is −12.53 eV, and the next band begins 1.10 eV above that."]}, "run_times": {"this_property": ["Our DFT code, r²SCAN+rVV10 single point with density of states (9 atoms, 100 k-points, 900-point k-mesh for the density of states): 51 s on 16 vCPUs (Intel Xeon)."]}}